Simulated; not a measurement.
{"formula": "Na3Ca2TaO6", "space_group": "Fddd", "property": "spin–orbit splittings at the band edges", "method": {"name": "r²SCAN with spin–orbit coupling", "program": "dft", "known_error": "In our tests on 11 semiconductors with no atom heavier than tellurium, r²SCAN's split-off energies were typically 5% under the measured ones (in Carrier and Wei, arXiv:cond-mat/0403409), while its gaps are usually too narrow, and its spin splittings have had only one test against measurement (Sakano et al., arXiv:1205.3005)."}, "notes": ["The bands, and so the gap, were made self-consistent with spin–orbit coupling, with no atom moved.", "The crystal has an inversion, which with time reversal keeps every level twofold, so no band's spins are split.", "Coordinates of k are in the reciprocal axes of the conventional cell.", "The remaining notes are on the crystal's structure and ground state.", "In a wide-gap oxide of Ti, V, Nb, Ta, Mo or W, the gap in r²SCAN is typically 0 to 15% below the measured edge of absorption, by our tests."], "structure": {"origin_choice": 2, "cell": {"a": 6.573, "b": 9.459, "c": 19.596}, "sites": [["Na", "8a", 0.125, 0.125, 0.125], ["Na", "16g", 0.125, 0.125, 0.2885], ["Ca", "16g", 0.125, 0.125, 0.4556], ["Ta", "8b", 0.125, 0.125, 0.625], ["O", "16f", 0.125, 0.4125, 0.125], ["O", "32h", 0.0907, 0.3712, 0.8014]], "relaxed_in": "r²SCAN", "starting_structure": "a measured one from the Crystallography Open Database"}, "values": {"r²SCAN_gap_without_the_coupling_eV": 4.83, "r²SCAN_gap_with_the_coupling_eV": 4.81, "valence_top_at": "near k = (0, 1, 0.96)", "conduction_bottom_at": "Γ", "valence_spin_splitting_meV": 0, "valence_spin_splitting_coefficient_α_eV_Å": 0, "conduction_spin_splitting_meV": 0, "conduction_spin_splitting_coefficient_α_eV_Å": 0}, "ground_state": {"method": "r²SCAN", "program": "dft", "energy_above_hull_meV_per_atom": 0, "magnetic_order": "none"}, "notes_on_the_results": {"notes": ["Without the coupling, neither edge is a threefold level that lies clear of the other bands, so no split-off energy is given."]}, "run_times": {"this_property": ["r²SCAN+SOC single point with band energies (24 atoms, 32 k-points, with a search for the band edges over many further k-points): 25 s on 16 vCPUs (AMD EPYC)."]}}